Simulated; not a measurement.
{"step": "MoBr2* → MoBr* + Br*", "face": "tetragonal MoSi₂(110)", "about": "Part of a network of reactions for the thermal atomic layer deposition of MoSi2 on itself. The slab was cut from the crystal at rev-vdW-DF2's lattice (a = 3.215, c = 7.867 Å), and is 6.8 Å thick, with its lowest 50% of atoms held and Mo and Si outermost. In rev-vdW-DF2 its surface energy is 8% above that of the lowest face that was tried, (112), at chemical potentials midway between those of the film's equilibria with its two neighbouring solids. In rev-vdW-DF2's tests of this slab with Cl, CO and an adatom, a finer k-mesh than the energies' moved an energy of adsorption by up to 0.005 eV (0.2%), a wider cell (where the site was the same) by 0.007 eV (0.3%), and more held layers by 0.04 eV (2.1%), where the percentages are of those energies' mean size. The film is taken to be this form of the crystal, though it may grow in another, or be amorphous.", "method": "Plane-wave PAW DFT in our DFT code. rev-vdW-DF2 made the structures and vibrations, from starts that learned potentials proposed, and r²SCAN+rVV10, optB88-vdW and RPBE are single points on those structures. optB88-vdW is close kin to rev-vdW-DF2, so their agreement shows little, and RPBE has no dispersion, so it binds large fragments too weakly. A star marks what is adsorbed. Each fragment is alone in its cell on a clean face, where a film that grows is crowded and rough. Energies are electronic, with no zero-point energy unless they say so. The slab is Mo28Si56, with its lowest 42 atoms held, in a cell of 1.25 nm² by 22.5 Å, with a dipole correction. Its k-mesh is 2×2 shifted for structures and 3×3 for energies, which are extrapolated from a Gaussian smearing of 0.2 eV. Each energy had a search for lower electronic states. rev-vdW-DF2's also tested for a magnet, and the other methods have spin only where it found one. Wavenumbers are with the slab held still, so by the reduced mass the stretch of a bond to one of its atoms is too low, by up to about half where that atom is much the lighter. Reactants and products are each at their lowest found, and apart, from runs that aren't among those timed here. Atoms count as bonded within 1.22 times the sum of their covalent radii plus 0.1 Å, and hollows of different stacking aren't told apart.", "search": "The learned potential PET-MAD began 18 scans and 40 guesses with the bonds half made, and refined the lowest, which it also tried at 24 other places. Another learned potential climbed from 32 copies of the lowest tops. DFT tried 2 of the lowest paths, and a lower one may exist. Moves between sites and conformers are taken to be faster than the step. One calculator jumped between all these structures, which is the likely cause of any warning on its trajectory's energy.", "known_errors": ["Against 15 barriers of small molecules on Ru, Rh, Ir and NiAl, derived from measurements (three are those of functionals that match molecular beams, one of them RPBE), the mean absolute error was 0.41 eV (46% of the mean size) in rev-vdW-DF2, 0.50 (55%) in r²SCAN+rVV10, 0.35 (39%) in optB88-vdW and 0.16 (18%) in RPBE. On average rev-vdW-DF2 put the 7 from the gas 0.56 eV (77%) too low, the 5 splittings on the surface 0.29 eV (31%) too low and the 3 recombinations 0.28 eV (22%) too high. In rev-vdW-DF2, 29 differences between them of over 0.2 eV (0.87 on average) were 58% off, and 86% had the right sign. So rev-vdW-DF2 missed our pass mark (0.2 eV and 25%, with differences under 50% off and 85% right in sign). RPBE met it. Trends between faces are barely tested. No measured case had a halogen, a precursor or a large ligand, or was on Mo or a silicide.", "In all 26 whole reactions that were checked against tabulated enthalpies (of metal halides, carbonyls and RuO₄), all four methods put the way from the gaseous precursor to the film too far uphill, by a mean 1.6 to 1.9 eV a molecule (47% to 57% of the mean size). Their spread doesn't show this error, and how it's shared among the steps is unknown.", "A random 162 steps were searched again on PET-MAD alone, about three times as hard and from another seed. In rev-vdW-DF2 its top was over 0.1 eV lower (about 14% of a typical barrier) in 24, and that much higher in 11. Only 10 of the lower ones were converged saddles that lead to the products, and those were at most 0.5 eV lower.", "As a test of the program alone, VASP made r²SCAN+rVV10 single points on the same structures for 1099 steps of smaller fragments without spin. Its barriers differed from our DFT code's by a mean 0.004 eV (0.6% of their mean size), and by at most 0.03."], "outcome": "The top is a saddle that was converged on DFT's forces, with a negative curvature along its mode. DFT relaxations from its two sides gave the structures before and after it. Those could stop at 0.05 eV/Å, so either may be a shelf and no true minimum.", "top_above_the_reactants_eV": {"r²SCAN+rVV10": 1.15, "optB88-vdW": 1.06, "RPBE": 1.07}, "reaction_energy_eV": {"rev-vdW-DF2": 0.61, "r²SCAN+rVV10": 0.71, "optB88-vdW": 0.54, "RPBE": 0.33, "range": "0.38 eV, 69% of their mean size (0.17 eV without RPBE)", "signs": "agree"}, "rates": {"about": "By transition-state theory, at kT/h over the highest in free energy of the top and the two sides, with no tunnelling, diffusion or count of equivalent paths. Where two fragments meet, a constant is per site, and is to be multiplied by both coverages. The adsorbate's atoms vibrate harmonically on a rigid slab, with imaginary modes and those under 50 cm⁻¹ raised to that, which understates the entropy of what is loosely bound.", "°C": [200, 300, 400], "forward": {"rev-vdW-DF2_zero_point_change_to_the_top_eV": -0.02, "rev-vdW-DF2_prefactor_over_the_top_at_300_°C_per_s": "8.6e+12", "log10_rate_constant_per_s": {"rev-vdW-DF2": [1.5, 3.5, 4.9], "r²SCAN+rVV10": [0.8, 3.0, 4.5], "optB88-vdW": [1.8, 3.8, 5.1], "RPBE": [1.8, 3.7, 5.1], "range": [1.0, 0.8, 0.6], "range_without_RPBE": [1.0, 0.8, 0.6]}}, "backward": {"rev-vdW-DF2_zero_point_change_to_the_top_eV": -0.02, "rev-vdW-DF2_prefactor_over_the_top_at_300_°C_per_s": "3.6e+12", "log10_rate_constant_per_s": {"rev-vdW-DF2": [7.6, 8.4, 9.1], "r²SCAN+rVV10": [8.0, 8.8, 9.4], "optB88-vdW": [7.1, 8.1, 8.7], "RPBE": [4.9, 6.2, 7.2], "range": [3.1, 2.6, 2.2], "range_without_RPBE": [0.9, 0.7, 0.7]}}}, "in_rev-vdW-DF2": {"apart": {"MoBr2*": "Mo to 2 Mo and 2 Si; Br to 1 Mo (×2)", "MoBr*": "Mo to 1 Mo and 2 Si", "Br*": "Br to 1 Mo"}, "along_the_path": {"before": {"eV_against_the_top_on_the_structures_mesh": -0.52, "parting_Mo1–Br3_Å": 2.46, "bonded": "Mo to 2 Mo and 2 Si; Br to 1 Mo"}, "top": {"eV_against_the_top_on_the_structures_mesh": 0.0, "parting_Mo1–Br3_Å": 3.48, "bonded": "Mo to 2 Mo and 2 Si; Br to 1 Mo (×2)"}, "after": {"eV_against_the_top_on_the_structures_mesh": -0.17, "parting_Mo1–Br3_Å": 4.79, "bonded": "Mo to 2 Mo and 3 Si; Br to 1 Mo (×2)"}}, "at_the_top": {"bonds_to_the_slab_Å": {"Mo1–Si(s)": [2.33, 2.48], "Mo1–Mo(s)": [2.46, 3.25], "Br2–Mo(s)": [2.97], "Br3–Mo(s)": [2.71]}, "own_bonds_Å": {"Mo1–Br2": 2.67}, "bader_charge_e": -0.78, "bader_charges_e": {"Mo1": 0.25, "Br2": -0.52, "Br3": -0.52}, "work_function_eV": {"clean": 4.45, "with_it": 4.84}, "d_band_centre_of_the_bonded_atoms_when_clean_eV": -0.11, "moment_of_the_cell_μB": 0.76, "largest_move_of_a_slab_atom_Å": 0.34, "wavenumbers_cm-1": "46i 40 47 61 77 113 131 171 213", "structure_Å": "Mo1 0.00 0.00 1.68; Br2 -0.44 2.43 2.68; Br3 1.38 -3.09 2.50; Si(s) 0.24 1.32 -0.22; Si(s) 1.07 -1.50 0.03; Mo(s) 2.67 0.60 -0.07; Mo(s) -1.51 -0.86 -0.05; Mo(s) -0.74 3.59 -0.04; Mo(s) 1.84 -3.89 -0.04"}}, "run_times": ["a search for a fragment's poses with the learned potential PET-MAD (87 atoms): 361 s on 16 vCPUs (Intel Xeon).", "a search for a step's saddles with the learned potential PET-MAD (87 atoms): 657 s on 16 vCPUs (Intel Xeon).", "rev-vdW-DF2 search for a saddle and its ends in our DFT code, with the learned potential PET-MAD choosing the steps, 2 runs (87 atoms): 247 to 788 s each on 16 vCPUs (AMD EPYC, Intel Xeon).", "rev-vdW-DF2 relaxation of a slab in our DFT code (84 atoms): 23 s on 16 vCPUs (AMD EPYC).", "rev-vdW-DF2 single point on a slab in our DFT code, with a search for lower electronic states, 3 runs (84 to 87 atoms): 35 to 909 s each on 16 vCPUs (AMD EPYC, Intel Xeon).", "r²SCAN+rVV10 single point on a slab in our DFT code, with a search for lower electronic states, 2 runs (84 to 87 atoms): 251 to 426 s each on 16 vCPUs (Intel Xeon).", "optB88-vdW single point on a slab in our DFT code, with a search for lower electronic states, 2 runs (84 to 87 atoms): 63 to 344 s each on 16 vCPUs (Intel Xeon).", "RPBE single point on a slab in our DFT code, with a search for lower electronic states, 2 runs (84 to 87 atoms): 101 to 316 s each on 16 vCPUs (Intel Xeon).", "searches for saddles and their ends with a learned potential, and not DFT (87 atoms): 19 s on one shared H100.", "rev-vdW-DF2 force constants of an adsorbate by finite differences in our DFT code (87 atoms): 465 s on 16 vCPUs (Intel Xeon)."]}